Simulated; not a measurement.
{"film": "HfSi", "face": "HfSi(210)", "precursor": "HfF4", "co_reactants": ["SiH3Cl"], "about": "A calculated cycle of thermal atomic layer deposition (ALD), in growth on one face of the film itself, so it says nothing of nucleation on another material. Its values are calculated, and use a measurement only where they say so. The precursor and the process may never have been tried, and volatility wasn't calculated. * marks an adsorbed species, (g) a gas and (s) a solid. Formulas show which atoms are joined, and no multiple bonds.", "caveat": "In rev-vdW-DF2's tests of this slab with Cl, CO and an adatom, a finer k-mesh than the energies' moved an energy of adsorption by up to 0.004 eV (0.2%), a wider cell (where the site was the same) by 0.009 eV (0.5%), and more held layers by 0.07 eV (4.1%), where the percentages are of those energies' mean size.", "series": ["Thermal ALD on HfSi(210) with SiH3Cl, in which the metal's precursor changes", "Thermal ALD on HfSi(210) from HfF4, in which the co-reactant changes", "Thermal ALD from HfF4 and SiH3Cl, in which the film or its face changes"], "conditions": "HfF4 at 10 Pa for 2 s, then SiH3Cl at 100 Pa for 10 s, each followed by 5 s in vacuum. Single HfF4 units are in equilibrium with larger molecules, which are taken to land as such units with no barrier.", "method": {"slab": "The slab was cut from the crystal at rev-vdW-DF2's lattice (a = 6.878, b = 3.778, c = 5.234 Å), and is 6.0 Å thick, with its lowest 42% of atoms held and Si outermost. In rev-vdW-DF2 it had the lowest surface energy of 39 endings of 9 low-index faces that aren't polar, each in its smallest cell, at chemical potentials midway between those of the film's equilibria with its two neighbouring solids.", "dft": "Plane-wave PAW DFT in our DFT code. Each adsorbed fragment and each step was calculated alone on a slab about 11 to 14 Å wide. Learned potentials proposed poses and paths, and rev-vdW-DF2 gave the structures and the adsorbates' harmonic vibrations. r²SCAN+rVV10, optB88-vdW and RPBE are single points on those. optB88-vdW is close kin to rev-vdW-DF2, so their agreement shows little. RPBE has no dispersion, and can leave a molecule unbound on those structures, which acts as a false barrier to its landing, so its kinetics means little for bulky precursors.", "network": "The steps were listed by rule: the loss of each ligand, the scissions of small fragments, chosen transfers of H and of ligands, and the ways to volatile products. A step outside that list may be faster. A metal complex or silane that any of our cycles doses is taken only in the pose in which it lands, even where a step makes it on the face. Some have a form that is lower by 0.2 to about 2 eV, so such a step can be far too slow.", "rates": "Harmonic transition-state theory, on the adsorbates' own modes less a saddle's lowest, with those under 50 cm⁻¹ raised to that, and ideal gases with their full entropy. There's no tunnelling, and equivalent paths count once. Diffusion and a molecule's landing in its adsorbed state are assumed to have no barrier. An atom joins or leaves a solid, with no barrier, as a bare adatom. On a flat face a lone one usually lies well above the solid, so the last ligand may leave more easily at a real step or island. A metal atom can also do so with one of the face's O, as at a kink, and in a further run with one halogen. Either can give etching, which may or may not be real. Where DFT's layers of a compound film's own elements, or of Al or Zn, gather into islands, atoms also pass straight between those and the solids, which can speed etching as well as growth, though a step's values are a lone adatom's. Other atoms first have to leave theirs.", "simulation": "Our own mean-field rate equations, with 15 sites a nm² and nothing fitted to measurements, ran from the clean face for up to 100 cycles. Residues can go on building up for thousands, so even a growth that isn't marked as still changing may later fall, or stop. By-products never return, one with a metal, Si or B but no C or H leaves no faster than its vapour pressure in that functional allows (where it isn't also a reactant, and the calculated solids and 100 Pa of O2 can make it up; RPBE's is often many powers of ten above the others', and can give false etching), and the face keeps its structure. In a cycle, residues stay on top and block the face, and a solid that their chemical potentials favour is only noted. The precursor was also run by itself, on the steps that all its cycles on this face share, and once more with its metal's carbides, nitrides, oxides and phosphides free to grow and one atomic layer of the film within reach. Any carbon of its own can also become graphite, with no barrier, in a third such run, and in no other. In those three its own O, and its N except on a nitride, are crowded as its other fragments are. No other solid has a surface of its own, so the model can miss the growth of an oxide that ends a real window. The cycles ended sooner only where they repeated exactly, or were very slow to integrate. Any others are marked as still changing if their deposit varied by over 5% plus 0.005 atoms a nm² in the last 30, unless they swing. A swing's mean can depend on the time steps. The metal and each calculated compound of the film's two elements can grow, with no barrier to nucleation or to mixing, though a bare metal atom reaches a compound only through its pure solid, and one atomic layer of the earlier film can react in each cycle, or in the whole of a reactant's run by itself. Many windows rest on that depth. Si or B that nothing takes up stays adsorbed, so its dose limits itself by assumption. Bare foreign adatoms that are under 1e-20 a site name no solid, unless the face also holds islands of them, or bare carbon chains.", "crowding": "A fragment's binding weakens as in DFT's layers of it, or of one with the same two or more atoms other than H, and steeply beyond the densest, which a small cell can make too sharp for a large ligand. Any other, and NH3, is raised by the layer's spreading pressure times its van der Waals footprint, and if it's volatile by at most its binding. Any attraction in DFT's layers is left out, unless single atoms gather into islands. A gas with a calculated vapour pressure counts as volatile above 1e-4 Pa, a sharp switch that can itself start or stop the growth. Only this cycle's own layers lend their curves, so another cycle on this face may crowd the same fragment differently. A molecule that may lie on top of the layer takes almost no room, so one that evaporates slowly can pile up past a layer. A metal complex's saddle is raised as its reactants are, and any other by the mean of its two sides. There are no hydrogen bonds between unlike species, so NH3 and H2O are hindered too much. In 5678 of our rev-vdW-DF2 calculations of a fragment or a saddle in a layer of another, made after this rule was chosen, the mean rise was 0.52 eV, and 0.80 eV by this rule, whose mean error was 0.50 eV (77% of the rises' mean size). 40% of those layers were of O, CO, Cl or F, and 75% on pure metals. A full layer can jam, since a step's products need their whole size in it, which can give a false lack of growth. Growth can be very sensitive to those sizes: making one residue 7% smaller cut one cycle's a hundredfold, and giving fragments that differ only in H their own sizes, in place of one, moved some onsets by over 200 K, in several functionals alike. The model also assumes that H crowds only H, that bare metal atoms crowd only each other, that a co-reactant's own O, N, halogen, Si, B, Al or Zn species crowd only each other (but for O beside a halide or oxide precursor), and that all the rest crowd each other. In DFT's layers those groups do crowd each other. The assumption stands in for a real layer's defects and for reactions on top of it, so the groups' amounts can add up to more than a real face holds. One further run has a single group."}, "checks_against_measurements": ["This model missed our pass mark against published processes (70% of each outcome right, and temperatures within 50 K, better than guessing their median and 75% in order). So did an earlier version, whose cases guided its changes. It ran at its own doses, on flat faces, and is fitted to no case, but wasn't built blind to any. Growth counted, self-limited or not, at any temperature that the paper tried, unless one foreign solid stayed favoured. The figures are rev-vdW-DF2's. Its new cases are too few for a pass. Of 6 processes that grew the metal, it grew it in 3, but all of those are just old cases with one more dose. In 6 that grew an oxide or a nitride, it grew no metal, but nothing else either. For 7 precursors, its temperatures of decomposition were a mean 219 K from the published ones (42% of the absolute temperature; +162 K with its sign), or 120 K (23%; +40 K) if their carbon can become graphite, against 85 K for guessing their median. Many of the published ones are only upper bounds, and one is disputed. On the old cases, which are no test of the changes, it grew the metal in 19 of the 24 that did (RPBE in 4, and rev-vdW-DF2 in 2 if every adsorbate crowds every other), and wrongly in 3 of the 11 that didn't. It was off by 78 K (16%; +58 K) in 18 lowest reported temperatures of growth, against 47 K for guessing, and by 267 K (50%; +255 K) in 8 of decomposition, or 126 K (24%; +37 K) with graphite, against 86 K. Temperatures outside 50 to 650 °C count as those ends, and without graphite 9 of the 15 precursors didn't decompose below 650 °C. Most of the processes that grew the metal burn the ligands of Ru, Rh or Ir, and none confirms the model's growth from a chloride, or of a silicide or an aluminide.", "The model also missed our pass mark on published processes for Co, Cu, Ni, Pt, W and four nitrides, with no silicide or aluminide among them. They were listed beforehand, but the model was then changed after runs on closely related cycles, and a few weren't calculated. In rev-vdW-DF2 it grew the metal in 13 of 15 that did (7 if every adsorbate crowds every other, and 4 in RPBE), though two of those were only a Cu precursor's own decomposition. The count stayed at 13 until more of nitrogen's steps were added, which made it 14, but that came after these results had been seen, so the gain is no test. It grew the metal in just 2 of 12 more that had been set aside as poorer tests. It grew a conducting nitride in 2 of 10 that did, and only from 450 °C. Of 28 that gave an oxide, another nitride or nothing, it wrongly grew the conductor in 11 (4 with that crowding), and nothing in 14. With O₂ or O₃ as the only co-reactant, all 12 processes of Co, Cu, Ni and W really gave oxides, but it gave the metal in 7. It was off by a mean 122 K (23% of the absolute temperature; +89 K with its sign) in 11 lowest reported temperatures of growth, most of all on the nitrides, against 79 K for guessing their median. In 11 temperatures of decomposition, many only bounds and none on Cu or Ni, it was off by 264 K (51%; +264 K), or 135 K (26%; +84 K) with graphite, against 66 K. Those figures count as 650 °C the 2 that didn't grow below that, and the 7 that didn't decompose (1 with graphite).", "Against the tabulated enthalpies of 26 whole reactions of 12 precursors (halides, carbonyls and RuO₄), for each molecule of precursor, the mean absolute error was 1.57 eV (47% of the mean size) in rev-vdW-DF2, 1.59 (47%) in r²SCAN+rVV10, 1.94 (57%) in optB88-vdW and 1.76 (52%) in RPBE. Every one was too far uphill in every method, so the methods' spread doesn't show this error. VASP repeated three of them in all but RPBE, and was a further 0.05 to 0.36 eV uphill (2% to 13% of the error). In rev-vdW-DF2, 93 differences between them of over 0.3 eV (5.1 on average) were 15% off, and 95% had the right sign. So rev-vdW-DF2 missed our pass mark (0.5 eV and 15%). For 3 that burn two precursors' ligands, the mean absolute error was 5.53 eV (8.9% of the mean size) in rev-vdW-DF2, 4.46 (7.1%) in r²SCAN+rVV10, 5.67 (9.1%) in optB88-vdW and 4.88 (7.8%) in RPBE. So rev-vdW-DF2 missed our pass mark (the same).", "Against 15 barriers of small molecules on Ru, Rh, Ir and NiAl, derived from measurements (three are those of functionals that match molecular beams, one of them RPBE), the mean absolute error was 0.41 eV (46% of the mean size) in rev-vdW-DF2, 0.50 (55%) in r²SCAN+rVV10, 0.35 (39%) in optB88-vdW and 0.16 (18%) in RPBE. On average rev-vdW-DF2 put the 7 from the gas 0.56 eV (77%) too low, the 5 splittings on the surface 0.29 eV (31%) too low and the 3 recombinations 0.28 eV (22%) too high. In rev-vdW-DF2, 29 differences between them of over 0.2 eV (0.87 on average) were 58% off, and 86% had the right sign. So rev-vdW-DF2 missed our pass mark (0.2 eV and 25%, with differences under 50% off and 85% right in sign). RPBE met it. Trends between faces are barely tested. No measured case had a halogen, a precursor or a large ligand, or was on Mo or a silicide.", "Against 9 binding energies of H, O and small molecules on Ru, Rh and Ir, derived from measurements, the mean absolute error was 0.33 eV (29% of the mean size) in rev-vdW-DF2, 0.49 (43%) in r²SCAN+rVV10, 0.33 (29%) in optB88-vdW and 0.29 (25%) in RPBE. In rev-vdW-DF2, all of them were too strong. RPBE's error is mostly that of NH₃ and two alkanes, which it binds too weakly or not at all. In rev-vdW-DF2, 7 differences between them of over 0.2 eV (0.61 on average) were 25% off, and 100% had the right sign. So rev-vdW-DF2 missed our pass mark (0.2 eV and 25%, with differences under 50% off and 85% right in sign). Trends between faces are barely tested. No measured case had a halogen, a precursor or a large ligand, or was on Mo or a compound."], "this_network": {"fragments": 48, "steps": {"with a saddle": 61, "with no saddle on their lowest proposed path": 1, "with an estimated top": 1, "dropped, since a fragment of theirs falls apart by itself": 3, "left out for want of a value": 2}, "layers": 9, "left_out": ["SiF* + H* → HF* + Si*", "SiCl* + H* → HCl* + Si*"]}, "how_steps_are_given": "Each functional's list is the reaction energy and the barrier (electronic, in eV), and log10 of the rate constant per second at 200, 300 and 400 °C. All are for the bare face, and count from reactants that lie apart, so crowding changes them. A rate is the constant times each reactant's coverage, and a landing's is for one site at its dose's pressure. The bonds and the prefactor are rev-vdW-DF2's, and the prefactor goes with the electronic barrier at 300 °C. The lists of fastest steps rank only scissions, chosen transfers and desorption, and not additions or most other reverse steps, which may be faster.", "cycle": {"simulation": "rev-vdW-DF2's at 450 °C", "outcome": "self-limited growth, off the film's composition", "its last cycle's balance for each Hf atom, to two figures, without traces but with side reactions, which an endless supply of gas can make huge": "HfF4(g) + 6.4 SiH3Cl(g) → HfSi2(s) + 2.4 SiCl2(g) + 2 SiF2(g) + 8.8 H2(g) + 1.6 HCl(g)", "route": "One closed route along that cycle's net flows, for one unit of HfSi2. Others run beside it, so its net reaction needn't be the balance.", "net": {"reaction": "HfF4(g) + 8 SiH3Cl(g) → HfSi2(s) + 4 SiCl2(g) + 2 SiF2(g) + 12 H2(g)", "electronic energy, and free energy at 200, 300 and 400 °C with each gas at 1 bar, in eV": {"rev-vdW-DF2": [7.33, 1.53, 0.46, -0.63], "r²SCAN+rVV10": [9.43, 3.64, 2.56, 1.48], "optB88-vdW": [7.8, 2.0, 0.93, -0.16], "RPBE": [8.22, 2.42, 1.35, 0.26]}, "agreement": "The functionals agree on the sign at 300 °C, where they differ by up to 2.10 eV, or 158% of its mean size."}, "doses": [{"dose": "HfF4", "sum": "HfF4(g) + 4 Si* → HfSi2(s) + 2 SiF2(g)", "steps": [{"step": "HfF4(g) → HfF4*", "rev-vdW-DF2": [-2.27, 0.0, 3.7, 3.7, 3.6], "r²SCAN+rVV10": [-2.7, 0.0, 3.3, 3.6, 3.6], "optB88-vdW": [-2.35, 0.0, 3.7, 3.7, 3.6], "RPBE": [-1.07, 0.0, 3.7, 3.7, 3.6]}, {"step": "HfF4* → HfF3* + F*", "rev-vdW-DF2": [0.42, 0.82, 4.8, 6.3, 7.4], "r²SCAN+rVV10": [0.54, 0.93, 3.5, 5.3, 6.5], "optB88-vdW": [0.43, 0.82, 4.7, 6.3, 7.3], "RPBE": [0.16, 0.47, 8.5, 9.3, 10.0], "bonds_at_the_saddle": "Hf–F 3.46 Å", "log10_prefactor": 13.5}, {"step": "HfF3* → HfF2* + F*", "rev-vdW-DF2": [0.71, 1.2, 0.0, 2.2, 3.8], "r²SCAN+rVV10": [0.85, 1.37, -1.8, 0.7, 2.5], "optB88-vdW": [0.7, 1.14, 0.6, 2.7, 4.2], "RPBE": [0.82, 1.15, 0.5, 2.7, 4.2], "bonds_at_the_saddle": "Hf–F 2.77 Å", "log10_prefactor": 12.8}, {"step": "HfF2* → HfF* + F*", "rev-vdW-DF2": [0.95, 1.61, -3.4, -0.4, 1.7], "r²SCAN+rVV10": [1.14, 1.83, -5.8, -2.4, 0.0], "optB88-vdW": [0.95, 1.63, -3.6, -0.5, 1.6], "RPBE": [0.63, 1.42, -1.3, 1.3, 3.1], "bonds_at_the_saddle": "Hf–F 4.15 Å", "log10_prefactor": 13.8}, {"step": "HfF* → Hf* + F*", "rev-vdW-DF2": [0.95, 1.52, -4.0, -1.2, 0.8], "r²SCAN+rVV10": [1.1, 1.58, -4.7, -1.7, 0.3], "optB88-vdW": [0.92, 1.44, -3.3, -0.6, 1.3], "RPBE": [1.08, 1.61, -5.0, -2.0, 0.1], "bonds_at_the_saddle": "Hf–F 2.92 Å", "log10_prefactor": 12.1}, {"step": "Si* + F* → SiF*", "times": "2", "rev-vdW-DF2": [0.62, 0.79, 4.0, 5.5, 6.5], "r²SCAN+rVV10": [0.72, 0.91, 2.7, 4.4, 5.6], "optB88-vdW": [0.58, 0.75, 4.5, 5.9, 6.8], "RPBE": [0.75, 0.87, 3.1, 4.7, 5.9], "bonds_at_the_saddle": "F–Si 2.25 Å", "log10_prefactor": 12.4}, {"step": "SiF* + F* → SiF2*", "times": "2", "rev-vdW-DF2": [0.02, 0.29, 9.5, 10.1, 10.5], "r²SCAN+rVV10": [-0.12, 0.2, 10.5, 10.9, 11.2], "optB88-vdW": [0.08, 0.34, 8.9, 9.6, 10.1], "RPBE": [0.0, 0.23, 10.1, 10.6, 10.9], "bonds_at_the_saddle": "Si–F 2.41 Å", "log10_prefactor": 12.6}, {"step": "SiF2* → SiF2(g)", "times": "2", "rev-vdW-DF2": [1.9, 1.9, -2.4, 0.9, 3.2], "r²SCAN+rVV10": [2.23, 2.23, -5.9, -2.0, 0.8], "optB88-vdW": [1.88, 1.88, -2.1, 1.2, 3.4], "RPBE": [1.36, 1.36, 3.4, 5.7, 7.3], "log10_prefactor": 17.7}, {"step": "Hf* → Hf(s)", "reaction_energy_eV": {"rev-vdW-DF2": -1.46, "r²SCAN+rVV10": -1.71, "optB88-vdW": -1.49, "RPBE": -1.51}}, {"step": "1/2 Hf(s) + Si* → 1/2 HfSi2(s)", "times": "2", "reaction_energy_eV": {"rev-vdW-DF2": -0.97, "r²SCAN+rVV10": -1.07, "optB88-vdW": -0.96, "RPBE": -0.96}}]}, {"dose": "SiH3Cl", "sum": "8 SiH3Cl(g) → 4 SiCl2(g) + 12 H2(g) + 4 Si*", "steps": [{"step": "SiH3Cl(g) → SiH3Cl*", "times": "8", "rev-vdW-DF2": [-1.59, 0.0, 5.0, 5.0, 4.9], "r²SCAN+rVV10": [-1.66, 0.0, 5.0, 5.0, 4.9], "optB88-vdW": [-1.49, 0.0, 5.0, 5.0, 4.9], "RPBE": [-0.69, 0.0, 5.0, 5.0, 4.9]}, {"step": "SiH3Cl* → SiH2Cl* + H*", "times": "8", "rev-vdW-DF2": [0.01, 0.27, 11.1, 11.6, 11.9], "r²SCAN+rVV10": [0.07, 0.31, 10.7, 11.2, 11.6], "optB88-vdW": [0.0, 0.24, 11.5, 11.9, 12.1], "RPBE": [0.05, 0.23, 11.5, 11.9, 12.2], "bonds_at_the_saddle": "Si–H 2.04 Å", "log10_prefactor": 13.9}, {"step": "SiH2Cl* → SiHCl* + H*", "times": "8", "rev-vdW-DF2": [0.04, 0.31, 10.2, 10.8, 11.1], "r²SCAN+rVV10": [0.04, 0.3, 10.4, 10.9, 11.2], "optB88-vdW": [0.07, 0.37, 9.6, 10.2, 10.7], "RPBE": [0.07, 0.32, 10.2, 10.7, 11.1], "bonds_at_the_saddle": "Si–H 2.02 Å", "log10_prefactor": 13.5}, {"step": "SiHCl* → SiCl* + H*", "times": "8", "rev-vdW-DF2": [0.19, 0.45, 9.0, 9.8, 10.3], "r²SCAN+rVV10": [0.3, 0.59, 7.6, 8.6, 9.3], "optB88-vdW": [0.22, 0.48, 8.7, 9.5, 10.0], "RPBE": [0.3, 0.53, 8.2, 9.0, 9.7], "bonds_at_the_saddle": "Si–H 2.13 Å", "log10_prefactor": 13.7}, {"step": "SiCl* → Cl* + Si*", "times": "4", "rev-vdW-DF2": [-0.46, 0.15, 11.3, 11.6, 11.8], "r²SCAN+rVV10": [-0.58, 0.17, 11.1, 11.4, 11.6], "optB88-vdW": [-0.44, 0.18, 11.0, 11.3, 11.5], "RPBE": [-0.55, 0.18, 10.9, 11.3, 11.5], "bonds_at_the_saddle": "Si–Cl 2.59 Å", "log10_prefactor": 12.9}, {"step": "SiCl* + Cl* → SiCl2*", "times": "4", "rev-vdW-DF2": [0.29, 0.39, 8.6, 9.3, 9.8], "r²SCAN+rVV10": [0.3, 0.48, 7.7, 8.5, 9.2], "optB88-vdW": [0.36, 0.42, 8.2, 9.0, 9.5], "RPBE": [0.42, 0.53, 7.1, 8.1, 8.8], "bonds_at_the_saddle": "Si–Cl 2.88 Å", "log10_prefactor": 12.7}, {"step": "SiCl2* → SiCl2(g)", "times": "4", "rev-vdW-DF2": [2.66, 2.66, -10.6, -5.8, -2.5], "r²SCAN+rVV10": [2.86, 2.86, -12.6, -7.5, -4.0], "optB88-vdW": [2.62, 2.62, -10.1, -5.4, -2.2], "RPBE": [1.68, 1.68, -0.1, 2.8, 4.8], "log10_prefactor": 17.6}, {"step": "2 H* → H2*", "times": "12", "rev-vdW-DF2": [0.09, 0.67, 6.5, 7.7, 8.6], "r²SCAN+rVV10": [0.1, 0.71, 6.1, 7.4, 8.3], "optB88-vdW": [0.05, 0.66, 6.6, 7.8, 8.6], "RPBE": [-0.03, 0.62, 7.1, 8.2, 9.0], "bonds_at_the_saddle": "H–H 1.29 Å", "log10_prefactor": 13.6}, {"step": "H2* → H2(g)", "times": "12", "rev-vdW-DF2": [0.38, 0.38, 11.0, 11.6, 11.9], "r²SCAN+rVV10": [0.44, 0.44, 10.4, 11.1, 11.5], "optB88-vdW": [0.37, 0.37, 11.2, 11.7, 12.1], "RPBE": [0.18, 0.18, 13.0, 13.1, 13.1], "log10_prefactor": 14.9}]}]}, "competing_reactions": {"fastest_steps_of_each_reactant_and_ligand": {"HfF4*": [{"step": "HfF4* → HfF3* + F*", "values": "as above"}, {"step": "HfF4* + SiH3* → HfF3* + SiH3F*", "rev-vdW-DF2": [0.69, 0.95, 2.9, 4.6, 5.9], "r²SCAN+rVV10": [0.78, 1.05, 1.9, 3.8, 5.2], "optB88-vdW": [0.71, 0.99, 2.5, 4.3, 5.6], "RPBE": [0.43, 0.93, 3.1, 4.8, 6.1], "bonds_at_the_saddle": "Hf–F 2.04 Å, F–Si 2.15 Å", "log10_prefactor": 13.0}, {"step": "HfF4* + Si* → HfF3* + SiF*", "note": "Its top is the highest of several saddles.", "rev-vdW-DF2": [1.04, 1.21, 0.1, 2.4, 3.9], "r²SCAN+rVV10": [1.27, 1.36, -1.4, 1.1, 2.9], "optB88-vdW": [1.01, 1.17, 0.6, 2.8, 4.3], "RPBE": [0.91, 1.0, 2.3, 4.2, 5.5], "bonds_at_the_saddle": "Hf–F 3.51 Å, F–Si 1.68 Å", "log10_prefactor": 13.0}, {"step": "HfF4* → HfF4(g)", "rev-vdW-DF2": [2.27, 2.27, -6.0, -2.0, 0.8], "r²SCAN+rVV10": [2.7, 2.7, -10.7, -5.8, -2.5], "optB88-vdW": [2.35, 2.35, -6.9, -2.7, 0.2], "RPBE": [1.07, 1.07, 6.8, 8.6, 9.8], "log10_prefactor": 17.9}], "SiH3Cl*": [{"step": "SiH3Cl* → SiH3* + Cl*", "rev-vdW-DF2": [-0.42, 0.02, 12.5, 12.5, 12.6], "r²SCAN+rVV10": [-0.46, 0.03, 12.4, 12.4, 12.5], "optB88-vdW": [-0.48, 0.02, 12.5, 12.6, 12.6], "RPBE": [-0.52, 0.03, 12.4, 12.5, 12.5], "bonds_at_the_saddle": "Si–Cl 2.56 Å", "log10_prefactor": 12.7}, {"step": "SiH3Cl* → SiH2Cl* + H*", "values": "as above"}, {"step": "SiH3Cl* → SiH3Cl(g)", "rev-vdW-DF2": [1.59, 1.59, 0.4, 3.3, 5.2], "r²SCAN+rVV10": [1.66, 1.66, -0.4, 2.6, 4.7], "optB88-vdW": [1.49, 1.49, 1.4, 4.1, 5.9], "RPBE": [0.69, 0.69, 10.0, 11.2, 12.0], "log10_prefactor": 17.2}]}, "the_precursor_alone": {"about": "One dose and purge of the precursor on the clean face at 400 °C, in rev-vdW-DF2's simulation.", "gases_given_off_less_taken_up_per_nm2": {}, "left_on_each_nm2": {"Si*": 0.06}}, "by_thermodynamics": {"about": "Each reactant's most favourable overall reaction by itself or with the film, whatever its rate, among the calculated solids and this network's gases, by rev-vdW-DF2's free energy at 300 °C.", "HfF4": {"reaction": "HfF4(g) → HfF4(s)", "electronic energy, and free energy at 200, 300 and 400 °C with each gas at 1 bar, in eV": {"rev-vdW-DF2": [-1.99, -0.91, -0.7, -0.5], "r²SCAN+rVV10": [-2.72, -1.64, -1.43, -1.23], "optB88-vdW": [-2.29, -1.21, -1.0, -0.8], "RPBE": [-0.54, 0.53, 0.74, 0.95]}, "agreement": "The functionals disagree on the sign at 300 °C, where they differ by up to 2.17 eV, or 224% of its mean size."}, "SiH3Cl": {"reaction": "3/2 HfSi(s) + SiH3Cl(g) → 5/4 HfSi2(s) + 1/4 HfCl4(g) + 3/2 H2(g)", "electronic energy, and free energy at 200, 300 and 400 °C with each gas at 1 bar, in eV": {"rev-vdW-DF2": [-0.55, -0.94, -1.0, -1.08], "r²SCAN+rVV10": [-0.42, -0.8, -0.87, -0.94], "optB88-vdW": [-0.47, -0.85, -0.91, -0.99], "RPBE": [-0.34, -0.72, -0.79, -0.86]}, "agreement": "The functionals agree on the sign at 300 °C, where they differ by up to 0.21 eV, or 24% of its mean size."}}, "decomposition_in_the_gas": {"method": "Single points in Gaussian bases in our DFT code, on PBE0-D3(BJ) structures, for the single steps that a search with the learned potential OrbMol-v2 found likeliest. Saddles have transition-state theory's rates, and bonds that break without one a ceiling, from rejoining at every collision. The rates are for 10 Pa of the vapour in 100 Pa of N2, and are forward ones alone, so less is lost where the products rejoin. Surfaces, chains and routes of several steps aren't counted, and can be far faster. Against 5 measured rates of silanes' and aluminium alkyls' eliminations at high pressure, the rates were off by a mean factor of 18.1 in ωB97M-V, 19.8 in PBE0-D3(BJ) and 86.0 in r²SCAN-D4. As free-energy barriers, in ωB97M-V, 8 differences between them of over 0.2 eV (0.68 on average) were 29% off, and 100% had the right sign. So ωB97M-V missed our pass mark (tenfold, with differences under 50% off and 85% right in sign). No transition metal's rate was checked, nor the slowing at low pressure. These rates aren't in the simulation.", "HfF4": {"fastest_at_400_°C": "HfF4 → HfF3 + F", "doubts": ["Some of these results are doubtful; see the notes after them."], "log10 of a ceiling on the calculated channels' forward rate per second at 200, 300 and 400 °C": {"ωB97M-V": [-55.9, -43.1, -34.3], "PBE0-D3(BJ)": [-54.0, -41.6, -33.0], "r²SCAN-D4": [-55.5, -42.9, -34.1], "ωB97M(2)": [-55.4, -42.7, -33.9], "CCSD(T)": [-57.0, -43.9, -35.0]}, "notes_on_the_results": {"doubts": ["The splitting of Hf2F8 isn't counted as decomposition. In ωB97M-V, 4.24% of the formula units in 10 Pa are single HfF4 at 100 °C, and 100% at 400 °C. The total lacks their reactions with each other, and the oligomers' own channels."]}}, "SiH3Cl": {"fastest_at_400_°C": "SiH3Cl → SiHCl + H2", "log10 of the calculated channels' forward rate per second at 200, 300 and 400 °C": {"ωB97M-V": [-16.1, -11.2, -7.7], "PBE0-D3(BJ)": [-14.9, -10.2, -6.9], "r²SCAN-D4": [-14.4, -9.8, -6.6], "ωB97M(2)": [-17.2, -12.1, -8.5], "CCSD(T)": [-16.5, -11.5, -8.0]}}}}, "simulated_growth": {"about": "Simulated every 25 °C. Growth is the metal's atoms a nm² in the last cycle, and counts from 0.15. It's unlimited, as in chemical vapour deposition, if it's over 30 or if a dose of the precursor by itself still deposits over a quarter as much after 200 to 1,900 s of it, on the shared steps, which lack any traps or routes that this cycle's add. That deposit may then still be changing, by tenfold or more. What one reactant deposits otherwise is named at about that share, and etching is a net loss of the metal. Such rates assume an endless supply of gas. Self-limited growth needn't be saturated, since the cycle may clear the residues that stop a reactant by itself. A window is where growth is self-limited, the metal's share of the deposit is within 9 at.% of the film's, the precursor doesn't go on depositing with its residues, and no foreign solid is named. One is named only if it's favoured at the end of every dose (in unlimited growth, of the precursor's), among the elements and the incomplete set of compounds, nearly all binary, that were calculated. The face also has to hold over one atom a nm² of each of its foreign elements, even if only in whole ligands, so a solid may be favoured within a window too. Of several, the one that gains most for each of its atoms is named, though another may be more stable. All four functionals put every checked deposition from a halide, a carbonyl or RuO4 too far uphill, by about half of its enthalpy's mean size, so a lack of growth, or etching, may be false even where they agree.", "doubt": "HfF3 leaves as fast as its vapour pressure in the model allows at 575 to 625 °C in r²SCAN+rVV10. That rate is an upper bound, and the pressure can be several powers of ten off, so any etching, onset or end of growth there is unsure. In rev-vdW-DF2 HfF4's dose is over 10,000 times its vapour pressure at 50 to 225 °C, so it would probably just condense there. The model doesn't let it, so any growth there may be false.", "rev-vdW-DF2": {"outcomes": {"50 to 425 °C": "no growth of HfSi", "450 to 650 °C": "self-limited growth, off the film's composition"}, "°C": [100, 150, 200, 250, 300, 350, 400], "Hf in a cycle": [0, 0, 0, 0, 0, 0, 0.042], "Si in a cycle": [0, 0, 0, 0, 0, 0, 0.083], "Hf from the precursor alone": [0, 0, 0, 0, 0, 0, 0], "at_400_°C_where_the_cycles_give_no_growth": {"left_on_each_nm2": {"Si*": 16, "HfF3*": 0.075}, "most_limiting_step": "SiF* + F* → SiF2*, in the dose and purge of HfF4. Its barrier on the bare face is 0.29 eV. Made ten times faster both ways, it raises the growth a few cycles later from 0.042 to 0.085, the most of 14 tried that pile up no residue. Over the last 20 of 200 more cycles the mean growth is 0.085 with that haste, and 0.042 without."}}, "r²SCAN+rVV10": {"outcomes": {"50 to 525 °C": "no growth of HfSi", "550 to 650 °C": "self-limited growth, off the film's composition"}, "°C": [100, 150, 200, 250, 300, 350, 400], "Hf in a cycle": [0, 0, 0, 0, 0, 0, 0], "Si in a cycle": [0, 0, 0, 0, 0, 0, 0], "Hf from the precursor alone": [0, 0, 0, 0, 0, 0, 0], "at_400_°C_where_the_cycles_give_no_growth": {"left_on_each_nm2": {"Si*": 17, "HfF4*": 1.2, "HfF3*": 0.45}, "most_limiting_step": "The face is still slowly filling with F, of which the doses remove less than they bring."}}, "optB88-vdW": {"outcomes": {"50 to 450 °C": "no growth of HfSi", "475 to 650 °C": "self-limited growth, off the film's composition"}, "°C": [100, 150, 200, 250, 300, 350, 400], "Hf in a cycle": [0, 0, 0, 0, 0, 0, 0.02], "Si in a cycle": [0, 0, 0, 0, 0, 0, 0.04], "Hf from the precursor alone": [0, 0, 0, 0, 0, 0, 0], "at_400_°C_where_the_cycles_give_no_growth": {"left_on_each_nm2": {"Si*": 16, "HfF3*": 0.084}, "most_limiting_step": "SiF* + F* → SiF2*, in the dose and purge of HfF4. Its barrier on the bare face is 0.34 eV. Made ten times faster both ways, it raises the growth a few cycles later from 0.02 to 0.043, the most of 14 tried that pile up no residue. Over the last 20 of 200 more cycles the mean growth is 0.043 with that haste, and 0.02 without."}}, "RPBE": {"outcomes": {"50 to 650 °C": "no growth of HfSi"}, "°C": [100, 150, 200, 250, 300, 350, 400], "Hf in a cycle": [0, 0, 0, 0, 0, 0, 0], "Si in a cycle": [0, 0, 0, 0, 0, 0, 0], "Hf from the precursor alone": [0, 0, 0, 0, 0, 0, 0], "at_400_°C_where_the_cycles_give_no_growth": {"left_on_each_nm2": {"Si*": 15}, "most_limiting_step": "HfF* → Hf* + F*, in the dose and purge of HfF4. Its barrier on the bare face is 1.61 eV. Made ten times faster both ways, it raises the growth a few cycles later from 5.9e-08 to 5.8e-07, the most of 17 tried that pile up no residue. Over the last 20 of 200 more cycles the mean growth is 5.8e-07 with that haste, and 5.9e-08 without. It makes a bare adatom, which real growth may not need."}}, "rev-vdW-DF2, if every adsorbate crowds every other": {"50 to 650 °C": "no growth of HfSi"}, "rev-vdW-DF2, if a metal atom can join or leave the film with one halogen, as at a kink": {"50 to 425 °C": "no growth of HfSi", "450 to 575 °C": "self-limited growth, off the film's composition", "600 to 650 °C": "self-limited growth, off the film's composition; a dose converts or removes nearly all of the main solid within reach, so the amounts may depend on that assumed depth"}}, "one_simulated_cycle": {"about": "Cycle 4 of rev-vdW-DF2's simulation at 450 °C, on each nm². Only the largest amounts are given.", "doses": [{"dose": "HfF4", "gases_given_off_less_taken_up": {"SiF2(g)": 0.37, "HfF4(g)": -0.2}, "left_after_its_purge": {"Si*": 15}, "change_in_solids": {"HfSi2(s)": 0.12, "HfSi(s)": 0.052}}, {"dose": "SiH3Cl", "gases_given_off_less_taken_up": {"H2(g)": 1.6, "SiH3Cl(g)": -1.2, "SiCl2(g)": 0.44, "HCl(g)": 0.3, "HfF4(g)": 0.013}, "left_after_its_purge": {"Si*": 16}, "change_in_solids": {"HfSi2(s)": 0.063, "HfSi(s)": -0.052}}]}, "simulated_window_up_to_400_°C": {"rev-vdW-DF2": "none", "r²SCAN+rVV10": "none", "optB88-vdW": "none", "RPBE": "none", "agreement": "No functional has one.", "rev-vdW-DF2, if every adsorbate crowds every other": "none", "rev-vdW-DF2, if the steps whose tops weren't found have no barrier": "none", "rev-vdW-DF2, if a metal atom can join or leave the film with one halogen, as at a kink": "none"}}